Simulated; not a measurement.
{"formula": "Ag2InGaTe4", "space_group": "I-42m", "property": "refractive index and optical absorption", "method": {"name": "r²SCAN+rVV10 by independent particles, moved to HSE06's gap, without excitons, local fields, phonons or spin–orbit coupling", "program": "dft", "known_error": "In our tests on 54 crystals with direct gaps over 1.2 eV, it missed the refractive index measured below the gap by 3% on average, while Abbe numbers were about a quarter too high, and absorption near the edge was often only half the measured."}, "notes": ["The onsets share the error of HSE06's gap. In our tests on 80 compounds of Cu or Ag, HSE06 missed the measured gap by 0.35 eV on average, and was usually too narrow.", "The remaining notes are on the crystal's structure and ground state.", "r²SCAN+rVV10 puts Cu's and Ag's filled d levels too high, so such a compound's gap is typically 0.6 to 1.1 eV too narrow, and can close.", "With spin–orbit coupling a gap in r²SCAN+rVV10 is usually too narrow, so it needn't be nearer the real one than the gap without."], "caution": "Some of these results are doubtful; see the notes after them.", "values": {"refractive_index_at_long_wavelengths": 3.12, "electronic_permittivity": 9.74, "refractive_index_at_589_nm": 3.19, "refractive_index_at_589_nm_by_polarisation": {"across c": 2.94, "along c": 3.64}, "birefringence_at_long_wavelengths": 0.041, "birefringence_at_589_nm": 0.698, "abbe_number": null, "onset_of_direct_absorption_at_1_per_μm_eV": 0.68, "onset_above_band_gap_eV": 0.03, "onset_of_direct_absorption_at_10_per_μm_eV": 1.79, "direct_absorption_at_589_nm_per_μm": 14, "efficiency_of_an_ideal_solar_cell_0.5_μm_thick_by_direct_absorption_percent": 20.1}, "structure": {"cell": {"a": 6.248, "c": 13.008}, "sites": [["Ag", "4d", 0, 0.5, 0.25], ["In", "2a", 0, 0, 0], ["Ga", "2b", 0, 0, 0.5], ["Te", "8i", 0.2372, 0.2372, 0.3763]], "relaxed_in": "r²SCAN+rVV10", "starting_structure": "a calculated one from the Alexandria database"}, "ground_state": {"method": "r²SCAN+rVV10", "program": "dft", "energy_above_hull_meV_per_atom": 18, "magnetic_order": "none"}, "notes_on_the_results": {"notes": ["Every transition is moved up by 0.44 eV, which makes the least direct gap 0.65 eV, as in HSE06. That is also its band gap.", "The transition across r²SCAN+rVV10's least direct gap, at Γ, is allowed: its Kane energy 2|p|²/m is 3.8 eV, as a mean over polarisations (5.8 across c and 0.00 along c). That is summed over the 2 transitions within about 0.03 eV of the lowest.", "Some polarisation reaches 1 per μm at 0.66 eV, and at 0.97 eV all of them do, a spread of 0.31 eV. By axis, it is first reached at 0.66 eV across c and 0.97 eV along c.", "Up to 8 eV, the mean ε₂, smoothed, has peaks of 12 at 4.0 eV and 12 at 4.9 eV.", "Light of 589 nm lies above the direct gap, so the index there is the real part of a complex one, which we haven't tested and which can change fast with the wavelength. The mean index doesn't rise from 656 nm to 486, where it is 3.31 and 2.99, so it has no Abbe number.", "Sunlight (AM1.5G) offers 61.1 mA/cm² above the band gap of 0.65 eV, of which a film 500 nm thick on a mirror, with no reflection at its front, absorbs 58.4. With only the radiative loss of a perfect absorber with that gap, a film's efficiency would be 20.1%. That is as uncertain as the absorption near the edge.", "The shift exceeds the gap that it corrects, so the strength of the absorption near the edge is uncertain. If p, d or f levels of Te form a band edge, spin–orbit coupling mixes them, which can shrink the spread between polarisations.", "Spin–orbit coupling, which is left out, narrows the least direct gap by 0.25 eV, and may move the onsets by as much. A solar cell's efficiency could be far from this one.", "The remaining notes are on the crystal's structure and ground state.", "Another structure of this formula, one from the Materials Project in space group I-4, lies 17 meV per atom below the crystal."]}, "run_times": {"this_property": ["HSE06 single point with band energies, 2 runs (8 atoms, 75 k-points): 1.8 min (bands at 3 k-points) and 2.7 min (bands at 2 k-points) on 16 vCPUs.", "HSE06 single point (8 atoms, 75 k-points): 1.8 min on 16 vCPUs (Intel Xeon).", "r²SCAN+rVV10 single point with independent-particle optics, 2 runs (8 atoms, 147 k-points): 53 s (1 k-point for the optics, 12 empty bands) and 6.6 min (45 empty bands) on 4 vCPUs (Intel Xeon).", "Together these used 2.2 vCPU-hours."]}}